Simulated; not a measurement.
{"formula": "GeO2", "space_group": "Cc", "property": "piezoelectric response", "method": {"name": "r²SCAN, from the Berry phases and stresses of strained cells, the Born charges and the vibrations at Γ, at 0 K", "program": "dft", "known_error": "In our tests of r²SCAN on three crystals like wurtzite, d₃₃ was 2 to 20% from the measured one, and a soft crystal's coefficients, or those whose electrons' and atoms' parts largely cancel, can be much further off."}, "notes": ["The coefficients are the independent ones of one domain, in Voigt's notation, with x along a and y in the plane of a and b. e is for a held strain, and d for a free crystal. Both change sign in the inverted crystal.", "The remaining notes are on the crystal's structure and ground state.", "The gap in r²SCAN is typically 20 to 30% too narrow, by our tests."], "structure": {"cell": {"a": 5.12, "b": 8.881, "c": 8.526, "beta": 91.7}, "sites": [["Ge", "4a", 0, 0.1197, 0], ["Ge", "4a", 0.0051, 0.2192, 0.627], ["O", "4a", 0.3322, 0.1265, 0.0503], ["O", "4a", 0.3347, 0.2683, 0.6339], ["O", "4a", 0.404, 0.3148, 0.3158], ["O", "4a", 0.4158, 0.43, 0.0037]], "relaxed_in": "r²SCAN", "starting_structure": "a calculated one from the Alexandria database"}, "values": {"largest_longitudinal_e_C_per_m2": null, "largest_longitudinal_d_pC_per_N": null, "largest_shear_d_pC_per_N": null, "size_of_hydrostatic_d_pC_per_N": null, "largest_longitudinal_g_mV_m_per_N": null, "largest_thickness_coupling_k2_percent": null, "largest_shear_thickness_coupling_k2_percent": null, "largest_clamped_film_e31f_C_per_m2": null, "largest_harvesting_figure_GPa": null, "e_C_per_m2": null, "d_pC_per_N": null}, "ground_state": {"method": "r²SCAN", "program": "dft", "energy_above_hull_meV_per_atom": 90, "magnetic_order": "none"}, "notes_on_the_results": {"notes": ["No reliable coefficients were found. With the atoms free, the lowest eigenvalue of the elastic constants, which counts a shear's constant twice, is −11.8 GPa. That rests on the vibration at 33 cm⁻¹, a small error in which would change it greatly, so the calculation can't tell whether the crystal is mechanically stable. The lowest eigenvalue belongs to a strain in the proportions ε₄ = ε₆ = 1, with x along a and y in the plane of a and b. What the strained cells gave in r²SCAN follows. Those numbers are for a cell that is held in this shape, and don't count as results. Elastic constants, with the atoms free and no field: C₁₁ = 58.6, C₁₂ = 14.4, C₁₃ = 14.5, C₂₂ = 46.9, C₂₃ = 7.2, C₃₃ = 52.7, C₄₄ = 3.8, C₅₅ = 21.2, C₆₆ = 3.2, C₁₅ = −0.3, C₂₅ = −8.4, C₃₅ = −0.4 and C₄₆ = −9.3 GPa. Piezoelectric stress coefficients, with x along a and y in the plane of a and b: e₁₁ = 0.24, e₁₂ = −0.27, e₁₃ = −0.12, e₁₅ = 0.07, e₂₄ = −0.20, e₂₆ = −0.30, e₃₁ = −0.04, e₃₂ = 0.16, e₃₃ = 0.02 and e₃₅ = −0.14 C/m².", "The remaining notes are on the crystal's structure and ground state.", "The crystal lies 90 meV per atom above another structure of this formula, one from the Materials Project in space group P4_2/mnm."]}, "run_times": {"this_property": ["r²SCAN DFPT Γ-point phonons, permittivity and Born charges with their ground state (12 atoms, 48 k-points, further k-points of its own for the field's response): 31 s on 16 vCPUs (Intel Xeon).", "r²SCAN single point with Berry-phase polarisation, 9 runs (12 atoms, 75 k-points): 6 to 10 s each on 4 vCPUs (AMD EPYC), summing to 64 s.", "Together these used 13 vCPU-minutes."]}}